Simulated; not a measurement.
{"formula": "V5Ga2Ge", "space_group": "I4/mcm", "property": "Bader charges", "method": {"name": "r²SCAN, with Bader's analysis of the density", "program": "our DFT code", "known_error": "In our tests on over 100 crystals, our DFT code's and VASP's mean charges of an element differed by 0.01 e in the median, and by about 0.3 e at most, in perchlorates, where our DFT code's match a calculation with all the electrons."}, "notes": ["Sites are numbered by element in the order of the structure's list, and are given only where an element's atoms differ by 0.05 e or more.", "A Bader charge is not an oxidation state: in a salt it's usually smaller, and in an alloy it also counts how the atoms share the space.", "Our own script averages the atoms' charges, and gives any maximum of the density on a bond between two like atoms of a non-metal or metalloid to those atoms.", "Electrons between the atoms, as in an electride, count as an atom's unless the density has a maximum there.", "The remaining notes are on the crystal's structure and ground state.", "r²SCAN's large moments on V made several metals' volumes over 5% too large in our tests."], "caution": "The crystal's structure or ground state is in some doubt; see the notes after the results.", "structure": {"cell": {"a": 6.439, "c": 10.899}, "sites": [["V", "4c", 0, 0, 0], ["V", "16l", 0.1621, 0.6621, 0.1603], ["Ga", "8h", 0.3645, 0.8645, 0], ["Ge", "4a", 0, 0, 0.25]], "relaxed_in": "r²SCAN", "starting_structure": "a calculated one from the Alexandria database"}, "values": {"mean_charges_e": {"V": 0.67, "Ga": -0.96, "Ge": -1.41}, "charges_of_unlike_sites_e": {"V1": 0.73, "V2": 0.65}, "mean_basin_volumes_Å3": {"V": 12.0, "Ga": 16.7, "Ge": 19.4}}, "ground_state": {"method": "r²SCAN", "program": "our DFT code", "energy_above_hull_meV_per_atom": 48, "magnetic_order": "antiferromagnetic"}, "notes_on_the_results": {"notes": ["The remaining notes are on the crystal's structure and ground state.", "Only some starts reach its moments, and DFT often gives such a metal moments that the real one lacks, so this one's may not be real."]}, "run_times": {"this_property": ["Our DFT code, r²SCAN single point with Bader charges (32 atoms, 192 k-points, spin-polarised): 65 s on 16 vCPUs (AMD EPYC)."]}}